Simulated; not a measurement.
{"formula": "AuInZrS3", "space_group": "Cmcm", "property": "orbital make-up of the electronic states", "method": {"name": "r²SCAN, with Löwdin's projections of the states", "program": "our DFT code", "known_error": "In our tests on 61 crystals, our DFT code and VASP agreed within 0.05 eV on a centre and 1 point on a share nine times in ten, but another choice of orbitals often changes a share by 10 to 60% of itself, and typically moves a centre by 0.1 eV, or by 0.3 for an early metal's d and 0.7 for a metal's p."}, "notes": ["Our DFT code projects the states on free atoms' orbitals, made orthogonal by Löwdin's method, and our own script averages over energy, so counts and shares are approximate.", "A shell's centre is the mean energy of the middle 80% of its filled states, over all its element's atoms, and its marks are the means around their 10% and 90% points. Its count includes its share of the bonds, so a formally empty shell has one too.", "Energies are from the valence-band top, and states are counted down to −12 eV, or −17 for In 5s, In 5p, Zr 4d and S 3p. A shell may have gaps between its marks, so its centre is a mean and needn't be a level. Weight in a distant band can pull a mark far out, and the centre too.", "The shares of the highest filled and the lowest empty state are means over any states that are degenerate with them. Those within 0.3 eV can differ, since a flatter band nearby can outweigh that state.", "The rest of the states lies in shells that aren't named, such as most elements' outer s, or in no orbital, as between the atoms. Most metals' empty p shells aren't projected on, so their neighbours' counts and shares take in part of that weight.", "These states are calculated without spin–orbit coupling, which would split Au 5d and In 5p."], "caution": "The crystal's structure or ground state is in some doubt; see the notes after the results.", "structure": {"cell": {"a": 3.697, "b": 14.765, "c": 10.046}, "sites": [["Au", "4c", 0, 0.3187, 0.25], ["In", "4c", 0, 0.6782, 0.25], ["Zr", "4a", 0, 0, 0], ["S", "4c", 0, 0.045, 0.25], ["S", "8f", 0, 0.3805, 0.0288]], "relaxed_in": "r²SCAN", "starting_structure": "a calculated one from the Open Quantum Materials Database"}, "values": {"filled_shells": {"Au 5d": {"electrons_per_atom": 9.6, "centre_eV": -4.11, "lower_mark_eV": -5.5, "upper_mark_eV": -2.1}, "In 5s": {"electrons_per_atom": 1.4, "centre_eV": -4.38, "lower_mark_eV": -8.0, "upper_mark_eV": -0.5}, "In 5p": {"electrons_per_atom": 1.4, "centre_eV": null, "lower_mark_eV": null, "upper_mark_eV": -1.5}, "Zr 4d": {"electrons_per_atom": 2.6, "centre_eV": null, "lower_mark_eV": null, "upper_mark_eV": -1.1}, "S 3p": {"electrons_per_atom": 4.7, "centre_eV": -3.54, "lower_mark_eV": -5.8, "upper_mark_eV": -1.6}}, "shares_within_0.3_eV_of_the_valence_band_top_percent": {"S 3p": 39, "In 5s": 22, "Au 5d": 17, "Zr 4d": 8, "In 5p": 7, "the rest": 6}, "shares_within_0.3_eV_of_the_conduction_band_bottom_percent": {"Zr 4d": 38, "In 5p": 22, "S 3p": 12, "Au 5d": 5, "In 5s": 3, "the rest": 19}, "shares_of_the_highest_filled_state_percent": {"S 3p": 52, "In 5s": 18, "Au 5d": 17, "In 5p": 4, "Zr 4d": 2, "the rest": 6}, "shares_of_the_lowest_empty_state_percent": {"Zr 4d": 39, "In 5p": 21, "S 3p": 11, "Au 5d": 4, "In 5s": 1, "the rest": 24}}, "ground_state": {"method": "r²SCAN", "program": "our DFT code", "energy_above_hull_meV_per_atom": 105, "magnetic_order": "none"}, "notes_on_the_results": {"notes": ["Part of In 5p lies far down, among the s bands, which pull its lower mark down to −13.4 eV, and can pull its centre too, which comes out at −5.25 eV, so neither is given as a value.", "Part of Zr 4d lies far down, among the s bands, which pull its lower mark down to −10.7 eV, and can pull its centre too, which comes out at −4.06 eV, so neither is given as a value.", "The remaining notes are on the crystal's structure and ground state.", "In r²SCAN, a gap as narrow as this crystal's is often half the real one, or less."]}, "run_times": {"this_property": ["Our DFT code, r²SCAN single point with density of states (12 atoms, 192 k-points, 1,536-point k-mesh for the density of states): 39 s on 16 vCPUs (AMD EPYC)."]}}